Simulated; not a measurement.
{"formula": "YCo2NiB", "space_group": "P4/mmm", "property": "plasma frequency and Fermi velocity", "method": {"name": "r²SCAN", "program": "The DFT code and BoltzTraP2 26.3.1", "known_error": "In our tests on 28 metals, its plasma frequencies missed the measured ones by 13% in the median and were mostly too high, most of all in the magnets Fe and FeSn, at 1.7 and 2.6 times the measured."}, "notes": ["BoltzTraP2 interpolated the bands from 280 irreducible k-points. The sums over the Fermi surface are at 300 K, without spin–orbit coupling, averaged over magnetic domains. The plasma frequency is Drude's, unscreened. All electrons are taken to have one mean free path λ, which isn't calculated. Correlations that make electrons heavier are left out.", "These are the figures of the magnetic order that is given, and can change much with that order.", "The remaining notes are on the crystal's structure and ground state.", "r²SCAN puts the magnetic metals Cr, Fe and Co too low in energy beside many of their compounds, so one that has been made can seem unstable, most of all where that element is among its competing phases.", "r²SCAN can give a metal moments that are too large, or that the real one lacks, and can choose the wrong order."], "caution": "The crystal's structure or ground state is in some doubt; see the notes after the results.", "structure": {"cell": {"a": 3.982, "c": 3.974}, "sites": [["Y", "1a", 0, 0, 0], ["Co", "2e", 0, 0.5, 0.5], ["Ni", "1c", 0.5, 0.5, 0], ["B", "1d", 0.5, 0.5, 0.5]], "relaxed_in": "r²SCAN", "starting_structure": "a calculated one from the Alexandria database"}, "values": {"plasma_frequency_eV": 1.73, "rms_fermi_velocity_1e5_m_per_s": 3.16, "resistivity_times_mean_free_path_1e-16_ohm_m2": 56.9, "lowest_plasma_frequency_eV": 1.7, "highest_plasma_frequency_eV": 1.79, "resistivity_times_mean_free_path_along_best_axis_1e-16_ohm_m2": 50.7, "resistivity_times_mean_free_path_along_worst_axis_1e-16_ohm_m2": 60.7}, "ground_state": {"method": "r²SCAN", "program": "dft", "energy_above_hull_meV_per_atom": 117, "magnetic_order": "antiferromagnetic"}, "notes_on_the_results": {"notes": ["The plasma frequency is 1.70 eV in the ab plane and 1.79 along c, with a root mean square of 1.73. On their own k-mesh, these sums have 0.14 states per eV and atom at the Fermi level.", "The resistivity times λ is 60.7 × 10⁻¹⁶ Ω m² in the ab plane and 50.7 along c, with a harmonic mean of 56.9.", "The remaining notes are on the crystal's structure and ground state.", "In its magnetic order, a distortion strains the crystal by up to 1.6%, which is averaged out in the structure that is given."]}, "run_times": {"this_property": ["r²SCAN single point with band energies, 3 runs (10 atoms, 9×9×9 k-mesh, spin-polarised): from 20 s (bands at 102 k-points) to 36 s (bands at 320 k-points) on 16 vCPUs (AMD EPYC), summing to 81 s.", "BoltzTraP2, band interpolation and Boltzmann transport, 2 runs (10 atoms, 12 bands): 5 s (102 irreducible k-points) and 5 s (280 irreducible k-points) on 4 vCPUs (Intel Xeon).", "Together these used 22 vCPU-minutes."]}}